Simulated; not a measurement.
{"step": "MoOF4* + Si* → MoOF3* + SiF*", "covered_by": "Si*, 12 in the cell, or 10.7 a nm²", "face": "Mo(110)", "about": "Part of a network of reactions for the thermal atomic layer deposition of Mo on itself. The slab was cut from the crystal at rev-vdW-DF2's lattice (a = 3.149 Å), and is 6.7 Å thick, with its lowest 50% of atoms held. In rev-vdW-DF2's tests of this slab with Cl, CO and an adatom, a finer k-mesh than the energies' moved an energy of adsorption by up to 0.03 eV (1.5%), a wider cell (where the site was the same) by 0.02 eV (0.8%), and more held layers by 0.02 eV (0.9%), where the percentages are of those energies' mean size. ", "method": "Plane-wave PAW DFT in our DFT code. rev-vdW-DF2 made the structures and vibrations, from starts that learned potentials proposed, and r²SCAN+rVV10, optB88-vdW and RPBE are single points on those structures. optB88-vdW is close kin to rev-vdW-DF2, so their agreement shows little. RPBE has no dispersion, so it binds large fragments too weakly, to the slab and to each other. A star marks what is adsorbed. Energies are electronic, with no zero-point energy unless they say so. PET-MAD ran with D3 dispersion. The slab is Mo64, with its lowest 32 atoms held, in a cell of 1.12 nm² by 27.5 Å, with a dipole correction. Its k-mesh is 2×2 shifted for structures and 3×3 for energies, which are extrapolated from a Gaussian smearing of 0.2 eV. Each energy had a search for lower electronic states. rev-vdW-DF2's also tested for a magnet, and the other methods have spin only where it found one. In a bond or a structure the slab's atoms are marked (s) and the layer's (l), and z is from the slab's highest atom under the layer alone. Atoms count as bonded within 1.22 times the sum of their covalent radii plus 0.1 Å, and hollows of different stacking aren't told apart. Wavenumbers are with the slab held still, so by the reduced mass the stretch of a bond to one of its atoms is too low, by up to about half where that atom is much the lighter. The layer is held still too, so the stretch of a heavy atom's bond to one of its light atoms can be several times too low. The layer serves as the surface. Its atoms stay near their places in the lowest arrangement found in which all touch the slab, and none of the slab's moves by over about 1.8 Å. Each energy is taken against that layer alone. Whatever the equation names is added to the whole layer. Whether such a layer would form, or last at a process's temperature, isn't tested here. Each reactant and product is at its lowest found, in a cell of its own with the whole layer. But MoOF4* was sought by landing the free molecule, so a lower form may lie behind a barrier. A path may pass through such a form, and the values still count from the given one.", "the_layer_alone_in_rev-vdW-DF2": {"copies_by_their_bonds": {"Si to 4 Mo": 8, "Si to 3 Mo": 4}, "contacts_of_bonding_length_between_copies": {"Si–Si": 12}}, "search": "The learned potential PET-MAD began 18 scans and 40 guesses with the bonds half made, and refined the lowest. Another search began from a low pose of MoOF4* that DFT had relaxed. DFT tried only the lowest few paths, and a lower one may exist. Moves between sites are taken to be faster than the step.", "known_errors": ["Against 15 barriers of small molecules on Ru, Rh, Ir and NiAl, derived from measurements (three are those of functionals that match molecular beams, one of them RPBE), the mean absolute error was 0.41 eV (46% of the mean size) in rev-vdW-DF2, 0.50 (55%) in r²SCAN+rVV10, 0.35 (39%) in optB88-vdW and 0.16 (18%) in RPBE. On average rev-vdW-DF2 put the 7 from the gas 0.56 eV (77%) too low, the 5 splittings on the surface 0.29 eV (31%) too low and the 3 recombinations 0.28 eV (22%) too high. In rev-vdW-DF2, 29 differences between them of over 0.2 eV (0.87 on average) were 58% off, and 86% had the right sign. So rev-vdW-DF2 missed our pass mark (0.2 eV and 25%, with differences under 50% off and 85% right in sign). RPBE met it. Trends between faces are barely tested. No measured case had a halogen, a precursor or a large ligand, or was on Mo or a silicide.", "In all 26 whole reactions that were checked against tabulated enthalpies (of metal halides, carbonyls and RuO₄), all four methods put the way from the gaseous precursor to the film too far uphill, by a mean 1.6 to 1.9 eV a molecule (47% to 57% of the mean size). Their spread doesn't show this error, and how it's shared among the steps is unknown.", "That check is of clean faces. Among spectators only two values were checked, water's binding among O on Ru and CO's barrier to burning among O on Rh (with 0.44 of a layer, against the measured 0.5), and the mean absolute error was 0.18 eV (20% of the mean size) in rev-vdW-DF2, 0.33 (37%) in r²SCAN+rVV10, 0.18 (21%) in optB88-vdW and 0.27 (30%) in RPBE. These are too few for a pass.", "A lower arrangement may exist. A fragment that is no step's reactant has seldom had such a start.", "Of 161 random states and tops on covered faces, a search twice as long from another seed found one lower by over 0.1 eV for 29 (18%), by 1.12 eV at most, and only a higher one for 25. It found one for 1 of the 2 that had none.", "In 14 random cases with no spin in the narrower cells, VASP's r²SCAN+rVV10 gave the saddles' heights over their two ends within 0.008 eV of this program's on average (1.0% of their mean size), and 0.04 eV at worst."], "outcome": "The top is a saddle that was converged on DFT's forces, with a negative curvature along its mode. DFT relaxations from its two sides gave the structures before and after it. Those could stop at 0.05 eV/Å, so either may be a shelf and no true minimum. It's the highest point of a path of several stages, not all of which DFT followed.", "top_above_the_reactants_eV": {"covered": {"r²SCAN+rVV10": 0.78, "optB88-vdW": 0.54, "RPBE": 0.54}, "clean": {"rev-vdW-DF2": 0.44, "optB88-vdW": 0.45, "RPBE": 0.46}}, "rates": {"about": "By transition-state theory, at kT/h over the highest in free energy of the top and the two sides, with no tunnelling, diffusion or count of equivalent paths. Where two fragments meet, a constant is per site, and is to be multiplied by both coverages. The adsorbate's atoms vibrate harmonically on a rigid slab, with imaginary modes and those under 50 cm⁻¹ raised to that, which understates the entropy of what is loosely bound. They leave out the layer's own vibrations and the entropy of its arrangements. The products apart have no energy here, so no rise to them is counted.", "°C": [200, 300, 400], "forward": {"rev-vdW-DF2_zero_point_change_to_the_top_eV": 0.01, "rev-vdW-DF2_prefactor_over_the_top_at_300_°C_per_s": "1.8e+12", "log10_rate_constant_per_s": {"rev-vdW-DF2": [6.6, 7.6, 8.3], "r²SCAN+rVV10": [3.9, 5.4, 6.4], "optB88-vdW": [6.5, 7.5, 8.2], "RPBE": [6.4, 7.5, 8.2], "range": [2.7, 2.2, 1.9], "range_without_RPBE": [2.7, 2.2, 1.9]}}}, "in_rev-vdW-DF2": {"apart": {"MoOF4*": "F to 1 Si", "Si*": "Si to 3 Mo and 2 Si"}, "along_the_path": {"before": {"eV_against_the_top_on_the_structures_mesh": -0.08, "parting_Mo1–F5_Å": 1.88, "forming_F5–Si7_Å": 3.59, "bonded": "Si to 3 Mo and 2 Si"}, "top": {"eV_against_the_top_on_the_structures_mesh": 0.0, "parting_Mo1–F5_Å": 1.94, "forming_F5–Si7_Å": 2.39, "bonded": "Si to 3 Mo and 2 Si"}, "after": {"eV_against_the_top_on_the_structures_mesh": -0.36, "parting_Mo1–F5_Å": 2.2, "forming_F5–Si7_Å": 1.72, "bonded": "Si to 3 Mo and 2 Si"}}, "at_the_top": {"bonds_to_the_slab_Å": {"Si7–Si(l)": [2.39, 2.4], "Si7–Mo(s)": [2.64, 2.65, 2.67]}, "own_bonds_Å": {"Mo1–F2": 1.88, "Mo1–F3": 1.87, "Mo1–F4": 1.89, "Mo1–F5": 1.94, "Mo1–O6": 1.66}, "bader_charge_e": -0.41, "bader_charges_e": {"Mo1": 2.72, "F2": -0.61, "F3": -0.58, "F4": -0.62, "F5": -0.68, "O6": -0.68, "Si7": 0.05}, "work_function_eV": {"the_layer_alone": 5.19, "with_it": 5.75}, "moment_of_the_cell_μB": 0.39, "wavenumbers_cm-1": "57i 10 20 37 41 56 113 205 213 218 222 252 260 277 281 288 471 573 642 653 1036", "structure_Å": "Mo1 0.00 0.00 5.41; F2 -0.78 1.66 4.97; F3 -1.73 -0.63 5.69; F4 0.48 -1.74 4.87; F5 1.35 0.54 4.13; O6 0.69 0.21 6.91; Si7 2.16 -0.30 2.04; Mo(s) 0.62 -1.13 0.04; Mo(s) 3.37 -1.16 -0.18; Mo(s) 2.42 1.42 0.04; Si(l) 4.51 0.13 1.89; Si(l) 2.54 -2.66 1.89"}}, "notes": ["The equation's Si* is a further atom on the whole layer, which is often bound more weakly than the layer's own, and its coverage isn't the layer's. Handing the same piece to the layer's own atoms is another step, the plain splitting.", "MoOF4* is bound differently on the clean face (Mo to 4 Mo; F to 1 Mo (×3); O to 3 Mo), so the two faces' values are of unlike states.", "MoOF4* is taken as it lands from the gas, with no full bond from its Mo to the slab. A form with one may be much lower, and may be the one in which it lands on another face.", "On the clean face, the saddle's mode hardly changes the reacting Mo–F or F–Si distance, so it's mainly another motion, such as a turn, a slide or an approach to the slab.", "The two faces' tops are bound in unlike ways, so their difference includes a change of path."], "doubts": ["Some of these results are doubtful; see the notes after them."], "notes_on_the_results": {"doubts": ["On PET-MAD 55 of 112 starts of MoOF4* on the clean face broke up, so it may split as it lands. Its state is only the lowest that stayed whole.", "In rev-vdW-DF2 1 of 5 starts of Si* didn't stay as they were. The lowest of those moved an atom of the surface by 1.9 Å, 0.33 eV above the given state.", "Past the top the new bond has formed, but the products are still joined. DFT didn't follow the rest of the way, so the barrier may be too low."]}, "run_times": ["a search for a fragment's layers with the learned potential PET-MAD (89 atoms): 1,412 s on 16 vCPUs (AMD EPYC).", "anneals by molecular dynamics, and relaxations with a learned potential, and not DFT (76 atoms): 113 s on one shared H100.", "relaxations with a learned potential, and not DFT (76 atoms): 1 s on one shared H100.", "rev-vdW-DF2 relaxation of a slab in our DFT code, 5 runs (76 atoms): 47 to 85 s each on 16 vCPUs (AMD EPYC, Intel Xeon).", "rev-vdW-DF2 single point on a slab in our DFT code, with a search for lower electronic states, 4 runs (76 to 83 atoms): 39 to 1,072 s each on 16 vCPUs (AMD EPYC, Intel Xeon).", "a search for a fragment's poses with the learned potential PET-MAD (82 atoms): 642 s on 16 vCPUs (Intel Xeon).", "a search for a step's saddles with the learned potential PET-MAD, 2 runs (83 atoms): 1,157 to 2,982 s each on 16 vCPUs (Intel Xeon).", "rev-vdW-DF2 search for a saddle and its ends in our DFT code, with the learned potential PET-MAD choosing the steps, 2 runs (83 atoms): 1,716 to 13,533 s each on 16 vCPUs (AMD EPYC).", "r²SCAN+rVV10 single point on a slab in our DFT code, with a search for lower electronic states, 2 runs (76 to 83 atoms): 149 to 511 s each on 16 vCPUs (AMD EPYC).", "optB88-vdW single point on a slab in our DFT code, with a search for lower electronic states, 2 runs (76 to 83 atoms): 47 to 1,311 s each on 16 vCPUs (AMD EPYC, Intel Xeon).", "RPBE single point on a slab in our DFT code, with a search for lower electronic states, 2 runs (76 to 83 atoms): 33 to 505 s each on 16 vCPUs (AMD EPYC, Intel Xeon).", "rev-vdW-DF2 force constants of an adsorbate by finite differences in our DFT code, 2 runs (83 atoms): 452 to 2,083 s each on 16 vCPUs (AMD EPYC, Intel Xeon)."]}